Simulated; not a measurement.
{"formula": "GeV4S8", "space_group": "F-43m", "property": "effective masses", "method": {"name": "r²SCAN without spin–orbit coupling or phonons, as the bare bands' conductivity masses, averaged over each edge's carriers at 300 K", "program": "The DFT code and BoltzTraP2 26.3.1"}, "notes": ["The distance to the next band is the least at one k-point, among the states within 0.1 eV of the edge.", "The masses are averaged over magnetic domains.", "The moments are held in their order, which a real crystal may have lost at 300 K. Another order, even of nearly the same energy, can halve or double a heavy mass.", "The remaining notes are on the crystal's structure and ground state.", "r²SCAN can choose the wrong magnetic order, or give one to a crystal that really has none."], "caution": "Some of these results are doubtful; see the notes after them.", "values": {"electron_mass_mₑ": 0.93, "electron_density_of_states_mass_mₑ": 0.84, "effective_density_of_conduction_states_at_300_K_per_cm3": 1.9e+19, "distance_to_the_next_conduction_band_of_its_spin_eV": 0.52, "hole_mass_mₑ": 4.1, "hole_density_of_states_mass_mₑ": 6.2, "effective_density_of_valence_states_at_300_K_per_cm3": 3.9e+20, "distance_to_the_next_valence_band_of_its_spin_eV": 0.0}, "structure": {"cell": {"a": 9.794}, "sites": [["Ge", "4a", 0, 0, 0], ["V", "16e", 0.3925, 0.3925, 0.3925], ["S", "16e", 0.134, 0.134, 0.134], ["S", "16e", 0.6261, 0.6261, 0.6261]], "relaxed_in": "r²SCAN", "starting_structure": "a calculated one from the Materials Project"}, "ground_state": {"method": "r²SCAN", "program": "dft", "energy_above_hull_meV_per_atom": 4, "magnetic_order": "antiferromagnetic", "kind_of_order_is_decided_in_this_method": false}, "notes_on_the_results": {"notes": ["The gap of these bands, 0.14 eV, is well under HSE06's, 1.03, but HSE06 can overstate the gaps of such compounds, so either may be the nearer.", "The real crystal may be a metal, without these band edges.", "The magnetic cell is twice as large as the crystal's primitive cell. That folds the bands, so the next band can be the same one, brought from another wavevector.", "The remaining notes are on the crystal's structure and ground state.", "The magnetic order is undecided, since the states that were compared may fill their orbitals differently.", "In its magnetic order, a distortion strains the crystal by up to 0.9% and shifts atoms by up to 0.03 Å, which is averaged out in the structure that is given.", "Calculated moments can open a gap as narrow as this crystal's in one that is really a metal, as r²SCAN's do in TaSe₂, though a real gap may also be wider."], "on_the_method": {"known_error": "We have no test on magnets or on bands as narrow as its holes', whose masses depend strongly on the functional, and whose real carriers often hop as small polarons."}}, "run_times": {"this_property": ["r²SCAN single point with band energies, 5 runs (26 atoms, 108 k-points, spin-polarised): from 61 s (bands at 20 k-points) to 4.8 min (bands at 320 k-points) on 16 vCPUs (AMD EPYC), summing to 14 min.", "BoltzTraP2, band interpolation and Boltzmann transport (26 atoms, 22 bands, 258 irreducible k-points): 5 s on 4 vCPUs (Intel Xeon).", "Together these used 3.8 vCPU-hours."]}}